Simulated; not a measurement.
{"formula": "MnRhPd6", "space_group": "C2/m", "property": "magnetic moments under pressure", "method": {"name": "r²SCAN, from cells of slightly less and more volume with the shape and atoms relaxed, at 0 K", "program": "dft", "known_error": "In our tests of r²SCAN on three strongly magnetic metals, the net moment's fall with pressure was within 12% of the measured one in two of them, but three times too small in YFe₂, and in 29 crystals whose d ln m/d ln V was 1 or more, another meta-GGA found no magnetic order in half, and typically differed by a factor of two in the rest."}, "notes": ["The remaining notes are on the crystal's structure and ground state.", "r²SCAN can give a metal moments that are too large, or that the real one lacks, and can choose the wrong order."], "caution": "The crystal's structure or ground state is in some doubt; see the notes after the results.", "structure": {"cell": {"a": 8.724, "b": 3.898, "c": 7.795, "beta": 116.63}, "sites": [["Mn", "2a", 0, 0, 0], ["Rh", "2c", 0, 0, 0.5], ["Pd", "4i", 0.2479, 0, 0.3742], ["Pd", "4i", 0.2506, 0, 0.8754], ["Pd", "4i", 0.4983, 0, 0.2507]], "relaxed_in": "r²SCAN", "starting_structure": "a calculated one from the Alexandria database"}, "values": {"log_moment_slope_with_log_volume": 0.9, "hydrostatic_bulk_modulus_GPa": 176}, "ground_state": {"method": "r²SCAN", "program": "dft", "energy_above_hull_meV_per_atom": 58, "magnetic_order": "ferrimagnetic"}, "notes_on_the_results": {"notes": ["With 2% less and more volume (steps of 0.02 in ln V), and the shape and atoms relaxed, in the same magnetic order, the pressure changes by +3.70 and −3.34 GPa, which is a bulk modulus of 176 GPa. Each 1% of volume changes a by 0.33%, b by 0.35% and c by 0.33%, and the angles too.", "The integral of the spin density's size, which is 0.91 μB per atom, changes by −2.04% when squeezed and by +1.57% when stretched, so d ln m/d ln V is 0.90. The net moment changes by −0.094 and +0.063 μB per formula unit.", "The remaining notes are on the crystal's structure and ground state.", "In its magnetic order, a distortion shifts atoms by up to 0.02 Å, which is averaged out in the structure that is given.", "The ground state leaves out spin–orbit coupling, which is strong on Rh, and can change or remove the moments, and with them the order and any gap."]}, "run_times": {"this_property": ["r²SCAN relaxation in a fixed cell, 9 runs (16 atoms, 400 k-points, spin-polarised): from 44 s to 2.6 min (both of those: 3 steps) on 16 vCPUs, summing to 16 min."]}}